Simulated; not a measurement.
{"formula": "CuVO4", "space_group": "Imma", "property": "Seebeck coefficient against doping and temperature", "of": {"carriers": "holes"}, "method": {"name": "Boltzmann equation at a constant relaxation time, on r²SCAN's bands with spin–orbit coupling and without rVV10", "program": "The DFT code and BoltzTraP2 26.3.1", "known_error": "In our tests on 18 doped crystals with gaps under 1 eV in r²SCAN, it missed 76 measured coefficients by 24 μV/K in the median, and nine in ten by under 100."}, "notes": ["BoltzTraP2 interpolated the bands from 289 k-points that symmetry leaves distinct, and misses further points near the edges by about 1 meV.", "The undoped values hang on the gap, and the coefficient above all on the assumption that electrons and holes have the same relaxation time. At 300 K they hold only for a perfect crystal, since a real one's defects can outnumber so few carriers.", "Each mass is that of one parabolic band with as many holes and the same conductivity or Seebeck coefficient. Those are of the holes alone, and count the undoped crystal's own among them.", "While one sign of carrier conducts, the coefficient depends on how the relaxation time changes with energy, and not on its length. The second set of values has scattering in proportion to the density of states, which in doped crystals missed measurements by more, nearly always falling short, and sometimes had the wrong sign.", "Doping only moves the Fermi level in the static crystal's bands, which is crude at 10²¹ per cm³. Phonon drag and polarons are left out, and whether the crystal can be so doped or so heated isn't calculated."], "caution": "Some of these results are doubtful; see the notes after them.", "values": {"net_doping_per_cm3": [1e+18, 1e+19, 1e+20, 1e+21], "seebeck_coefficient_microvolt_per_K": {"300 K": [647, 452, 259, 97], "600 K": [119, 279, 334, 154], "900 K": [76, 94, 223, 194]}, "seebeck_coefficient_with_scattering_by_density_of_states_microvolt_per_K": {"300 K": [585, 389, 202, 77], "600 K": [295, 362, 293, 120], "900 K": [178, 189, 246, 148]}, "seebeck_coefficient_by_axis_microvolt_per_K": {"a": {"300 K": [647, 451, 258, 98], "600 K": [216, 344, 343, 164], "900 K": [129, 147, 261, 211]}, "b": {"300 K": [649, 454, 262, 99], "600 K": [86, 256, 332, 150], "900 K": [53, 72, 206, 184]}, "c": {"300 K": [599, 403, 207, 28], "600 K": [172, 292, 290, 144], "900 K": [200, 216, 313, 287]}}, "conductivity_over_relaxation_time_1e18_per_ohm_m_s": {"300 K": [0.015, 0.15, 1.5, 14], "600 K": [0.23, 0.27, 1.4, 13], "900 K": [1.5, 1.5, 2.0, 11]}, "conductivity_over_relaxation_time_by_axis_1e18_per_ohm_m_s": {"a": {"300 K": [0.012, 0.12, 1.2, 12], "600 K": [0.16, 0.21, 1.2, 11], "900 K": [1.2, 1.2, 1.7, 10]}, "b": {"300 K": [0.031, 0.31, 3.1, 30], "600 K": [0.5, 0.59, 3.0, 28], "900 K": [3.3, 3.3, 4.2, 23]}, "c": {"300 K": [0.0015, 0.015, 0.14, 0.66], "600 K": [0.013, 0.016, 0.083, 0.56], "900 K": [0.077, 0.079, 0.11, 0.65]}}, "undoped_seebeck_coefficient_microvolt_per_K": {"300 K": 152, "600 K": 96, "900 K": 74}, "undoped_seebeck_coefficient_with_scattering_by_density_of_states_microvolt_per_K": {"300 K": 606, "600 K": 282, "900 K": 177}, "undoped_seebeck_coefficient_by_axis_microvolt_per_K": {"a": {"300 K": 443, "600 K": 196, "900 K": 127}, "b": {"300 K": 61, "600 K": 62, "900 K": 51}, "c": {"300 K": 338, "600 K": 154, "900 K": 198}}, "undoped_conductivity_over_relaxation_time_1e18_per_ohm_m_s": {"300 K": 0.0011, "600 K": 0.22, "900 K": 1.5}, "undoped_conductivity_over_relaxation_time_by_axis_1e18_per_ohm_m_s": {"a": {"300 K": 0.00069, "600 K": 0.16, "900 K": 1.2}, "b": {"300 K": 0.0024, "600 K": 0.49, "900 K": 3.2}, "c": {"300 K": 8.8e-05, "600 K": 0.012, "900 K": 0.077}}, "undoped_carriers_of_each_sign_per_cm3": {"300 K": 4.3e+16, "600 K": 9.8e+18, "900 K": 7.6e+19}, "fermi_level_below_the_valence_band_top_eV": {"300 K": [-0.13, -0.07, 0.0, 0.1], "600 K": [-0.19, -0.17, -0.07, 0.08], "900 K": [-0.19, -0.18, -0.14, 0.04]}, "conductivity_mass_in_electron_masses": {"300 K": [1.9, 1.9, 1.9, 2.0], "600 K": [2.0, 2.0, 2.0, 2.1], "900 K": [2.3, 2.3, 2.4, 2.5]}, "seebeck_mass_in_electron_masses": {"300 K": [3.3, 3.4, 3.4, 3.5], "600 K": [3.3, 3.3, 3.3, 3.2], "900 K": [3.2, 3.2, 3.2, 3.1]}, "highest_power_factor_over_relaxation_time_1e10_W_per_m_K2_s": {"300 K": 15, "600 K": 31, "900 K": 43}, "doping_at_that_power_factor_per_cm3": {"300 K": 6e+20, "600 K": 9e+20, "900 K": 1e+21}, "seebeck_coefficient_at_that_power_factor_microvolt_per_K": {"300 K": 134, "600 K": 162, "900 K": 194}, "gap_of_these_bands_eV": 0.46}, "structure": {"cell": {"a": 5.588, "b": 6.104, "c": 7.448}, "sites": [["Cu", "4c", 0.25, 0.25, 0.25], ["V", "4e", 0, 0.25, 0.711], ["O", "8h", 0, 0.057, 0.2327], ["O", "8i", 0.2406, 0.25, 0.5796]], "relaxed_in": "r²SCAN+rVV10", "starting_structure": "a calculated one from the Alexandria database"}, "ground_state": {"method": "r²SCAN+rVV10", "program": "dft", "energy_above_hull_meV_per_atom": 83, "magnetic_order": "none"}, "notes_on_the_results": {"notes": ["The undoped crystal's own electrons and holes change the coefficient by 10 μV/K or more up to 10¹⁹ per cm³ at 600 K and up to 10²⁰ at 900 K, and the second set's often at heavier doping and lower temperature too. Those values hang on the gap, and on giving electrons and holes the same relaxation time. r²SCAN usually makes a gap too narrow. HSE06 gives these bands a gap of 1.88 eV.", "The bands have a gap of 0.46 eV, against a gap of 0.46 eV without spin–orbit coupling.", "Within 0.3 eV of their top, the valence bands have maxima at Γ (one valley).", "The values without an axis are for grains of all orientations side by side. It can conduct under 5% as well along c as it does at best, so the coefficient there is of little use, and a few carriers of the other sign can set it.", "The highest power factor is sought among the dopings of 10¹⁷ to 10²¹ per cm³ that give the coefficient the carriers' own sign, and leave the Fermi level within 0.5 eV of the gap. At 900 K it is still rising at one of those limits.", "The remaining notes are on the crystal's structure and ground state.", "Learned potentials relaxed some other structures of this formula and put them higher, and DFT didn't calculate them, so one may still be lower.", "In r²SCAN+rVV10, a gap as narrow as this crystal's is often half the real one, or less."]}, "run_times": {"this_property": ["r²SCAN single point, 2 runs (12 atoms): 6 s (4×4×4 k-mesh) and 10 s (288 k-points) on 4 vCPUs (AMD EPYC).", "r²SCAN single point with band energies (12 atoms, 192 k-points, bands at 177 k-points): 8 s on 16 vCPUs (AMD EPYC).", "r²SCAN single point with band energies, 2 runs (12 atoms, 192 k-points): 8 s (bands at 10 k-points) and 9 s (bands at 14 k-points) on 4 vCPUs (AMD EPYC).", "r²SCAN+SOC single point with band energies, 3 runs (12 atoms, 144 k-points): from 11 s (bands at 26 k-points) to 30 s (bands at 245 k-points) on 16 vCPUs (AMD EPYC), summing to 55 s.", "BoltzTraP2, band interpolation and Boltzmann transport (12 atoms, 8 bands, 289 irreducible k-points): 6 s on 4 vCPUs (Intel Xeon).", "BoltzTraP2, band interpolation and search for valleys (12 atoms, 8 bands, 289 irreducible k-points): 3 s on 4 vCPUs (Intel Xeon).", "Together these used 20 vCPU-minutes."]}}